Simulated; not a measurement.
{"formula": "Bi3Se4", "space_group": "C2/m", "property": "electric field gradients and quadrupole couplings", "method": {"name": "r²SCAN+rVV10", "program": "dft", "known_error": "In our tests on 74 crystals, 83 quadrupole couplings of various elements lay typically 10% from the measured ones, and within 25% four times in five, though small ones can be far off."}, "notes": ["The gradients are for atoms at rest. Vzz is the tensor's principal value of largest size. A coupling is the size of eQVzz/h, for the isotope's tabulated quadrupole moment Q (Stone, IAEA, INDC(NDS)-0833, 2021, and for Bi arXiv:2503.19488). A site's number counts its element's sites in the structure's order. The gradients are calculated with harder PAW data than usual, which can change the gradients at elements other than Bi by about a tenth.", "Spin–orbit coupling is left out, which can move the gradients at and beside Bi. In our tests it moved some heavy elements' by next to nothing, and Bi's in Bi₂Se₃ by over half."], "caution": "Some of these results are doubtful; see the notes after them.", "structure": {"cell": {"a": 15.53, "b": 4.094, "c": 7.39, "beta": 113.22}, "sites": [["Bi", "2a", 0, 0, 0], ["Bi", "4i", 0.2677, 0, 0.2816], ["Se", "4i", 0.1259, 0, 0.4535], ["Se", "4i", 0.3703, 0, 0.019]], "relaxed_in": "r²SCAN+rVV10", "starting_structure": "a calculated one from the Alexandria database"}, "values": {"sites": {"Bi1": {"Vzz_1e21_V_per_m2": -56.0, "asymmetry": 0.01, "Vzz_axis": "at 79° to its shortest bond (to Se)", "isotope": "209Bi", "quadrupole_coupling_size_MHz": 571, "highest_NQR_line_MHz": 95.2}, "Bi2": {"Vzz_1e21_V_per_m2": -17.9, "asymmetry": 0.6, "Vzz_axis": "along b", "isotope": "209Bi", "quadrupole_coupling_size_MHz": 182, "highest_NQR_line_MHz": 29.5}, "Se1": {"Vzz_1e21_V_per_m2": 10.6, "asymmetry": 0.84}, "Se2": {"Vzz_1e21_V_per_m2": -8.01, "asymmetry": 0.64}}}, "ground_state": {"method": "r²SCAN+rVV10", "program": "dft", "energy_above_hull_meV_per_atom": 110, "magnetic_order": "none"}, "notes_on_the_results": {"notes": ["By Löwdin's projections, Bi1's p orbital along the axis of Vzz holds 0.99 electrons, and the two across it 0.74 each on average; Bi2's p orbital along the axis of Vzz holds 0.84 electrons, and the two across it 0.77 each on average. These counts move charge from anions to cations, so they compare only between sites with like neighbours, and to about 0.03 electron. In our tests such counts followed large changes of a gradient, but not always those of about 10%.", "At Se1 and Se2, a coarser mesh of k-points may change the gradient by up to a quarter, or by 0.04 × 10²¹ V/m² where it is small.", "Where the asymmetry is near 1, Vzz's sign and axis say little.", "The remaining notes are on the crystal's structure and ground state.", "Another structure of this formula, one from Alexandria in space group R-3m, lies 34 meV per atom below the crystal.", "Spin–orbit coupling takes the ground state's density of states at the Fermi level from 0.31 to 0.42 per eV per atom."]}, "run_times": {"this_property": ["r²SCAN+rVV10 single point with electric field gradients, 2 runs (7 atoms, 800 eV cutoff): 49 s (972 k-points) and 1.8 min (1,920 k-points) on 16 vCPUs (AMD EPYC).", "r²SCAN+rVV10 single point (7 atoms, 432 k-points): 17 s on 16 vCPUs (AMD EPYC).", "Together these used 46 vCPU-minutes."]}}